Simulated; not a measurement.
{"formula": "BaYPuO6", "space_group": "P-31c", "property": "magnetic ground state among collinear orders", "method": {"name": "r²SCAN+U (U = 1 eV on Pu)", "program": "dft", "known_error": "Our tests don't give its error for the magnetic order of a compound of Np or Pu, and it can choose the wrong order, or give one to a crystal that really has none."}, "notes": ["The moments are spins alone, and a site's is that within a sphere whose radius is about 0.4 of its atom's shortest bond.", "The values with spin–orbit coupling rest on a further run, with no atom moved and the spins started along c. All the others leave it out. A small change in an actinide's spin doesn't show that the coupling matters little.", "The moments on plutonium are the spins alone, without the orbital moment, which opposes the spin and is usually as large or larger. The real moments on plutonium, and their order, may be quite different, or they may vanish.", "With spin–orbit coupling a gap in r²SCAN+U is usually too narrow, so it needn't be nearer the real one than the gap without."], "caution": "Some of these results are doubtful; see the notes after them.", "structure": {"cell": {"a": 5.799, "c": 10.887}, "sites": [["Ba", "2b", 0, 0, 0], ["Y", "2c", "1/3", "2/3", 0.25], ["Pu", "2d", "2/3", "1/3", 0.25], ["O", "12i", 0.033, 0.3907, 0.6492]], "relaxed_in": "r²SCAN+U (U = 1 eV on Pu)", "starting_structure": "a calculated one from the Alexandria database"}, "values": {"magnetic_order": "ferromagnetic", "kind_of_order_is_decided_in_this_method": false, "net_moment_μB_per_formula_unit": 1.0, "magnetisation_T": 0.074, "site_moments_μB": {"Pu": 1.25, "O": -0.08}, "with_spin_orbit": {"sizes_of_spin_moments_μB": {"Pu": 1.13}, "net_spin_moment_μB_per_formula_unit": 0.96}, "without_it_on_the_same_k_points": {"sizes_of_spin_moments_μB": {"Pu": 1.25}, "net_spin_moment_μB_per_formula_unit": 1.0}}, "ground_state": {"method": "r²SCAN+U", "program": "dft", "energy_above_hull_meV_per_atom": 89}, "notes_on_the_results": {"notes": ["The lowest orders that were compared lie within 1 meV per magnetic atom of each other, so in this method the crystal would order only below about 10 K, if at all, unless other pairs of spins couple more strongly.", "The magnetic order is undecided, since the lowest states are too close to rank with confidence. One of them has opposed spins and no net moment, and the values are for another.", "This is the lowest state found from seven collinear starts. With the full k-points, and relaxed only where that promised a gain, the best other state, in which the share of Pu–Pu pairs that are opposed is none at 5.80 Å and all at 6.39 Å, lies within 0.1 meV per Pu of it. The gap depends on the order: in r²SCAN+U and on the same k-points, another state, with opposed spins and no net moment, has a gap that is 0.06 eV wider.", "The electrons with a U may settle in several states, and this is the lowest that a search found in this cell."]}}